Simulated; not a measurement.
{"formula": "Zn4Si2O7(OH)2·H2O", "space_group": "Imm2", "property": "relaxed structure and ground state", "method": {"name": "r²SCAN+D3", "program": "dft", "in_general": "The crystal is relaxed with density functional theory in a plane-wave PAW code, using r²SCAN+D3, with spin. That is r²SCAN, a meta-GGA functional, with the D3(BJ) correction for dispersion forces. DFT starts from a learned potential's guess (PET-MAD or PET-OMat) where that lies near the starting structure, and from the starting structure too where the guess goes far. A few collinear magnetic orders are tried wherever a moment survives, and the relaxation keeps the starting symmetry unless such an order lowers it. All this is at 0 K, for perfectly ordered crystals, without zero-point energy, spin–orbit coupling or a Hubbard U. D3 adds an attraction between pairs of atoms, whose strength goes by their elements and their numbers of neighbours. It is used with Becke–Johnson damping and without its three-body term. D4 has one, but its pair terms differ too, since they depend on charges and have other fitted numbers. In the binding between layers, chains or molecules, that difference outweighed the triples in about half of 38 crystals that we compared. For some elements the pairs' strength can change abruptly with the number of neighbours, which put steps of up to 75 meV per atom in the energies of their measured crystals as we scaled the cells. Such steps turned up with Cr, Mn, Fe, Co, Ni, Ge, Mo, Tc, Ru, Pd, In, Sn, W, Re, Tl and Pb, though seldom with some of them."}, "notes": ["Its formula, as written here, counts as 2 formula units."], "structure": {"cell": {"a": 8.388, "b": 10.699, "c": 5.065}, "sites": [["Zn", "8e", 0.2037, 0.1615, 0], ["H", "4c", 0.3797, 0, 0.1761], ["H", "4c", 0.4108, 0, 0.6491], ["Si", "4d", 0, 0.1462, 0.5071], ["O", "2a", 0, 0, 0.5972], ["O", "2b", 0, 0.5, 0.0271], ["O", "4c", 0.3068, 0, 0.0281], ["O", "4d", 0, 0.1637, 0.1898], ["O", "8e", 0.1606, 0.2059, 0.6338]], "relaxed_in": "r²SCAN+D3", "starting_structure": "a measured one from the Crystallography Open Database", "before_relaxation": {"space_group": "Imm2", "cell": {"a": 8.367, "b": 10.73, "c": 5.115}, "sites": [["Zn", "8e", 0.2047, 0.1613, 0], ["H", "4c", 0.374, 0, 0.1904], ["H", "4c", 0.4256, 0, 0.6432], ["Si", "4d", 0, 0.1465, 0.5076], ["O", "2a", 0, 0, 0.5912], ["O", "2b", 0, 0.5, 0.0195], ["O", "4c", 0.305, 0, 0.041], ["O", "4d", 0, 0.1669, 0.1938], ["O", "8e", 0.1602, 0.2055, 0.6362]]}}, "values": {"volume_Å3_per_atom": 11.36, "density_g_per_cm3": 3.52, "formation_energy_eV_per_atom": -1.891, "band_gap_eV": 3.87, "least_direct_gap_eV": 4.06, "magnetic_order": "none"}, "measured": ["Measured at an unlisted temperature: a = 8.367 Å, b = 10.730 Å and c = 5.115 Å (Zeitschrift für Kristallographie, 1977; COD 9008269). The relaxed volume is 1.0% smaller. In the measured cell, the relaxed fractional coordinates put every atom but H within 0.06 Å of its measured place, and every H within 0.13 Å. A measured place of H is often rough, above all where it was found with X-rays, which hardly see H and put it too near the atom that it is bonded to."], "notes_on_the_results": {"notes": ["Relaxed Zn₄Si₂O₇(OH)₂·H₂O (its formula unit is taken as Zn₂H₂SiO₅): space group Imm2, 20 atoms in the primitive cell, 11.36 Å³ per atom, 3.52 g/cm³", "Neighbours: Zn has 4 O (2 at 1.94, 1 at 1.95 and 1 at 1.96 Å) [ZnO₄ tetrahedron, angles 105 to 112°]. H1 and H2 have 1 O at 0.97 Å, and face 1 O at 2.04 to 2.11 Å (O–H···O 154 to 170°). Si has 4 O (3 at 1.62 and 1 at 1.63 Å) [SiO₄ tetrahedron, angles 105 to 113°]. O1 has 2 Si at 1.63 Å (148° apart). O2 has 2 H at 0.97 Å (101° apart). O3 has 1 H at 0.97 Å and 2 Zn at 1.94 Å (Zn–O–Zn 126°). O4 and O5 have 1 Si at 1.62 Å and 2 Zn at 1.94 to 1.96 Å. The shortest Zn–Si distance is 3.03 Å, Si–Si 3.13 Å and Zn–Zn 3.26 Å.", "Formation energy: −1.891 eV per atom, from hcp Zn (space group P6_3/mmc), H₂ molecules, Si (space group Fd-3m) and O₂ molecules.", "Magnetism: no moments survive from a start with parallel spins.", "Band gap (r²SCAN+D3): 3.87 eV, indirect, from a point near k = (0, 0.85, 0.4) to Γ. The least direct gap is 4.06 eV, at Γ. Here k is in the reciprocal axes of the conventional cell."]}, "run_times": {"this_calculation": ["r²SCAN+D3 single point (20 atoms, 45 k-points, spin-polarised): 46 s on 4 vCPUs (Intel Xeon).", "r²SCAN+D3 relaxation (20 atoms, 45 k-points, 10 steps): 78 s on 4 vCPUs (AMD EPYC).", "r²SCAN+D3 relaxation (20 atoms, 192 k-points, 2 steps): 13 s on 16 vCPUs (AMD EPYC).", "r²SCAN+D3 single point with band energies (20 atoms, 45 k-points, bands at 55 k-points): 7 s on 16 vCPUs (AMD EPYC).", "r²SCAN+D3 single point with band energies, 2 runs (20 atoms, 45 k-points): 13 s (bands at 15 k-points) and 16 s (bands at 24 k-points) on 4 vCPUs (AMD EPYC).", "s-dftd3, D3 dispersion energies at several volumes (20 atoms): 1 s on 4 vCPUs (Intel Xeon).", "Together these used 16 vCPU-minutes."]}}